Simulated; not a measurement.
{"formula": "InAsSe3", "space_group": "Cmc2_1", "property": "point defect", "of": {"defect": "Sn on As's site"}, "method": {"name": "DD-RSH-CAM supercell at one k-point, with the atoms held where r²SCAN+rVV10 left them after a search in PBEsol, and corrected for its size", "program": "VASP 6.6.1, with our DFT code for the band gap and the permittivities, and pydefect 0.10.1 for the correction", "known_error": "Seventeen donors' levels were 0.19 eV from measured ones on average, but the six deeper than 0.1 eV were 0.4 off and the worst 1.7."}, "notes": ["Charges from +1 to −1 were calculated, in a supercell of 50 atoms whose images lie 10.1 Å apart. There, at one mean-value k-point, away from Γ, VASP relaxed nine defect structures with PBEsol, and then, with r²SCAN+rVV10, the best at each charge that the defect held. A relaxation stops, often at its first step in the second functional, once it is predicted to gain under 4 meV more in the first or 8 meV in the second, and that gain is counted. One that runs out of steps may have up to 50 meV left. The size correction (after Kumagai and Oba) uses a static permittivity of 11 to 65 by axis.", "Only the nearest neighbours are listed, so longer bonds may be left out."], "caution": "The crystal's structure or ground state is in some doubt; see the notes after the results.", "values": {"host_band_gap_eV": 1.25, "stable_charges": [1, -1], "further_charges_may_be_stable": true, "transition_levels": [{"charges": "+1/-1", "above_valence_band_eV": 0.79, "below_conduction_band_eV": 0.46}]}, "structure": {"cell": {"a": 3.855, "b": 19.414, "c": 6.598}, "sites": [["In", "4a", 0, 0.162, 0], ["As", "4a", 0, 0.3522, 0.0001], ["Se", "4a", 0, 0.0791, 0.3424], ["Se", "4a", 0, 0.2502, 0.6535], ["Se", "4a", 0, 0.4164, 0.3236]], "relaxed_in": "r²SCAN+rVV10", "starting_structure": "a calculated one from the Alexandria database"}, "ground_state": {"method": "r²SCAN+rVV10", "program": "our DFT code", "energy_above_hull_meV_per_atom": 4, "magnetic_order": "none"}, "notes_on_the_results": {"notes": ["VASP then ran DD-RSH-CAM on three of the defect's structures and on the perfect cell, with the atoms held. Those are the states that were stable in r²SCAN or might become so, and the hybrid hasn't tested any other charge. The valence-band top is the perfect cell's highest level, moved by r²SCAN's step from its k-point to the true top, and the gap of 1.2 eV is DD-RSH-CAM's by our DFT code. DD-RSH-CAM's share of exact exchange falls from 100% at short range to 8% at long range, which is the inverse of the crystal's electronic permittivity, and is half way between at 0.4 Å.", "As the Fermi level rises through the gap, the defect's charge goes from +1 to −1. (+1/−1) lies 0.79 eV above the valence-band top and 0.46 eV below the conduction-band bottom. It takes more than one electron at once, but there the charge 0 lies 0.04 eV higher, so near that a negative U isn't shown.", "Counting from the valence-band top, the study from r²SCAN+rVV10's energies, in HSE06's gap of 1.2 eV, has (+1/−1) at 0.67 eV. That puts (+1/−1) 0.55 eV below HSE06's conduction-band bottom.", "At a charge of −1, it has 6 Se at 2.71 to 3.05 Å, where As had 6 Se at 2.47 to 3.03 Å. At a charge of +1, it has 6 Se at 2.62 to 2.90 Å, where As had 5 Se at 2.47 to 2.95 Å.", "The remaining notes are on the crystal's structure and ground state.", "The crystal's relaxation moved far from the starting structure.", "At its size, the gap in r²SCAN+rVV10 is typically 20 to 40% too narrow, by our tests, and can be under half the real one."]}, "run_times": {"this_property": ["Our DFT code, r²SCAN DFPT permittivity and Born charges with their ground state (10 atoms, 135 k-points, 288-point k-mesh for the density and further k-points of its own for the field's response): 4.1 min on 4 vCPUs (AMD EPYC 9R45).", "Our DFT code, RPA@r²SCAN dielectric matrix at one q-point with its ground state (10 atoms, 4 k-points, 1,030 empty bands, 150 eV screening cutoff): 27 s on 16 vCPUs (AMD EPYC).", "Our DFT code, DD-RSH-CAM single point (10 atoms, 80 k-points): 3.0 min on 16 vCPUs (Intel Xeon).", "Our DFT code, DD-RSH-CAM's screened stand-in single point with band energies (10 atoms, 80 k-points, bands at 6 k-points): 2.4 min on 16 vCPUs (AMD EPYC).", "Our DFT code, r²SCAN single point, 2 runs (10 atoms): 11 s (36 k-points) and 25 s (144 k-points) on 4 vCPUs (AMD EPYC).", "Our DFT code, r²SCAN single point with band energies, 3 runs (10 atoms, 36 k-points): from 12 s (bands at 35 k-points) to 18 s (bands at 66 k-points) on 4 vCPUs (AMD EPYC), summing to 42 s.", "Our DFT code, HSE06 single point with band energies (10 atoms, 80 k-points, bands at 6 k-points): 5.1 min on 16 vCPUs (Intel Xeon).", "Our DFT code, r²SCAN single point with band energies (10 atoms, 135 k-points, bands at 4 k-points): 14 s on 4 vCPUs (Intel Xeon).", "Our DFT code, r²SCAN DFPT Γ-point phonons, permittivity and Born charges with their ground state (10 atoms, 135 k-points, 600-point k-mesh for the density and further k-points of its own for the field's response): 2.2 min on 16 vCPUs (Intel Xeon).", "pydefect, finite-size charge corrections, 10 runs: 2 to 3 s each on 4 vCPUs, summing to 21 s.", "Its runs, timed or not, include those on the perfect crystal, and the semilocal search for the defect's structures."]}}